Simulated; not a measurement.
{"formula": "Pb0.873Sn0.127S", "space_group": "Fm-3m", "property": "random alloy", "of": {"alloy": "Pb1-xSnxS", "x": 0.127}, "method": {"name": "r²SCAN+rVV10 on a special quasirandom cell of 110 atoms, at 0 K and without the entropy of mixing; the gap is HSE06's without spin–orbit coupling, self-consistent on one k-point, plus what a dense mesh adds in the end members, and with degenerate band edges averaged", "program": "The DFT code, and icet 4.0 for the arrangement", "known_error": "In our tests on 56 compounds of Tl, Pb or Bi, HSE06 without spin–orbit coupling missed the measured gap by 0.5 eV on average, and was usually too wide."}, "notes": ["The distances are means over each shared site's 6 nearest atoms.", "The formation energy is relative to fcc Pb, grey Sn and orthorhombic S₈."], "caution": "Some of these results are doubtful; see the notes after them.", "values": {"band_gap_eV": 0.62, "band_gap_with_spin_orbit_eV": null, "gap_type": "direct", "valence_top_at": "L", "conduction_bottom_at": "L", "bowing_at_this_x_eV": null, "end_members_gaps_in_this_structure_eV": {"PbS": 0.8}, "mixing_energy_meV_per_atom": 1.9, "interaction_parameter_eV_per_shared_site": 0.035, "formation_energy_eV_per_atom": -0.639, "density_g_per_cm3": 7.28, "volume_Å3_per_atom": 26.0, "volume_above_vegards_law_percent": 0.2, "mean_nearest_neighbour_distances_Å": {"Pb–S": 2.97, "Sn–S": 2.92}}, "structure": {"cell": {"a": 5.925}, "sites": [[{"Pb": 0.873, "Sn": 0.127}, "4a", 0, 0, 0], ["S", "4b", 0.5, 0.5, 0.5]], "relaxed_in": "r²SCAN+rVV10", "starting_structure": "one between the relaxed PbS and SnS, both begun in the structure of PbS, which is a measured one from the Crystallography Open Database"}, "ground_state": {"method": "r²SCAN+rVV10", "program": "dft", "energy_above_hull_meV_per_atom": 14}, "notes_on_the_results": {"notes": ["The gap with spin–orbit coupling has no value, since the coupling was calculated in r²SCAN+rVV10, whose gap is too small here, beside the coupling's strength in these elements, for its change to be carried over safely to HSE06.", "The bowing has no value, since SnS has no gap without exact exchange, and in HSE06 its bands may come closer than the 0.12 eV at the points that were read, or be inverted.", "By a learned potential, SnS would distort in this structure and gain 39 meV per atom. Its energy and volume leave that out, while the alloy's cell was free to distort, so the mixing energy may be too low, and the departure from Vegard's law may be the distortion's.", "Among measured and predicted phases the hull is of PbS (Fm-3m) and PbSnS2 (Pmc2_1), and lies 12 meV per atom below the end members in this structure, from which the mixing energy is taken.", "The structure is the supercell's average, in PbS's symmetry, and the atoms lie up to 0.18 Å from its sites. A learned potential took the relaxation's first steps, and DFT finished it."]}, "run_times": {"this_property": ["r²SCAN+rVV10 single point, 3 runs (2 atoms): from 3 s (6×6×6 k-mesh) to 8 s (440 k-points) on 4 vCPUs, summing to 16 s.", "r²SCAN+rVV10 relaxation, 2 runs (2 atoms): 5 s (7×7×7 k-mesh, 5 steps) and 5 s (9×9×9 k-mesh, 4 steps) on 4 vCPUs (Intel Xeon 6975P-C).", "r²SCAN+rVV10 single point with band energies, 4 runs (2 atoms): from 3 s (432 k-points, bands at 12 k-points) to 9 s (432 k-points, bands at 97 k-points) on 4 vCPUs, summing to 25 s.", "r²SCAN+rVV10+SOC single point with band energies, 4 runs (2 atoms): from 3 s (6×6×6 k-mesh, bands at 7 k-points) to 10 s (55 k-points, bands at 2 k-points) on 4 vCPUs, summing to 27 s.", "The learned potential PET-MAD, first guess at the structure, which DFT may not use (2 atoms): 11 s on 4 vCPUs (AMD EPYC).", "r²SCAN+rVV10 single point, 3 runs (2 atoms): from 4 s (9×9×9 k-mesh) to 7 s (440 k-points) on 4 vCPUs (Intel Xeon), summing to 17 s.", "r²SCAN+rVV10 relaxation (2 atoms, 7×7×7 k-mesh, 5 steps): 12 s on 4 vCPUs (Intel Xeon).", "r²SCAN+rVV10 relaxation (110 atoms, 2×2×2 k-mesh, 6 steps): 6.1 min on 16 vCPUs (Intel Xeon).", "r²SCAN+rVV10 single point with band energies, 6 runs (2 atoms, 432 k-points): from 6 s (bands at 98 k-points) to 11 s (bands at 470 k-points) on 4 vCPUs (Intel Xeon), summing to 43 s.", "r²SCAN+rVV10 single point with band energies (110 atoms, 1 k-point, bands at 4 k-points): 51 s on 16 vCPUs (Intel Xeon).", "The learned potential PET-MAD, relaxations of the shaken end members, with the choice of their supercell (110 atoms): 3.4 min on 4 vCPUs (AMD EPYC).", "HSE06 single point with band energies, 4 runs (2 atoms, bands at 2 k-points): from 7 s (55 k-points) to 15 s (7×7×7 k-mesh) on 16 vCPUs (Intel Xeon), summing to 44 s.", "icet and the learned potential PET-MAD, search for a special quasirandom structure, and its relaxation to start DFT from (110 atoms): 88 s on 4 vCPUs (AMD EPYC).", "HSE06 single point with unfolded bands (110 atoms, 1 k-point, bands at 1 k-point): 30 min on 32 vCPUs (Intel Xeon).", "r²SCAN+rVV10+SOC single point with band energies (110 atoms, 1 k-point, bands at 1 k-point): 3.6 min on 16 vCPUs (Intel Xeon).", "Together these used 20 vCPU-hours.", "Of these, the runs added for a random alloy's supercell (methods run: r²SCAN+rVV10, a learned potential, HSE06, r²SCAN+rVV10+SOC) used 20 vCPU-hours.", "A calculation may also rest on runs that weren't added for it.", "Its runs, timed or not, include those on its pure end members."]}}